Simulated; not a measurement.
{"fragment": "H2O", "formula": "H2O", "covered_by": "C2H5*, 6 in the cell, or 5.9 a nm²", "face": "Ru(0001)", "about": "Part of a network of reactions for the thermal atomic layer deposition of Ru on itself. The slab was cut from the crystal at rev-vdW-DF2's lattice (a = 2.711, c = 4.276 Å), and is 6.4 Å thick, with its lowest 50% of atoms held. In rev-vdW-DF2's tests of this slab with Cl, CO and an adatom, a finer k-mesh than the energies' moved an energy of adsorption by up to 0.01 eV (0.5%), a wider cell (where the site was the same) by 0.01 eV (0.6%), and more held layers by 0.07 eV (3.3%), where the percentages are of those energies' mean size.", "method": "Plane-wave PAW DFT in our DFT code. rev-vdW-DF2 made the structures and vibrations, from starts that learned potentials proposed, and r²SCAN+rVV10, optB88-vdW and RPBE are single points on those structures. optB88-vdW is close kin to rev-vdW-DF2, so their agreement shows little. RPBE has no dispersion, so it binds large fragments too weakly, to the slab and to each other. A star marks what is adsorbed. Energies are electronic, with no zero-point energy unless they say so. PET-MAD ran with D3 dispersion. The slab is Ru64, with its lowest 32 atoms held, in a cell of 1.02 nm² by 25 Å, with a dipole correction. Its k-mesh is 2×2 shifted for structures and 3×3 shifted for energies, which are extrapolated from a Gaussian smearing of 0.2 eV. Each energy had a search for lower electronic states. rev-vdW-DF2's also tested for a magnet, and the other methods have spin only where it found one. In a bond or a structure the slab's atoms are marked (s) and the layer's (l), and z is from the slab's highest atom under the layer alone. Atoms count as bonded within 1.22 times the sum of their covalent radii plus 0.1 Å, and hollows of different stacking aren't told apart. Wavenumbers are with the slab held still, so by the reduced mass the stretch of a bond to one of its atoms is too low, by up to about half where that atom is much the lighter. The layer is held still too, so the stretch of a heavy atom's bond to one of its light atoms can be several times too low. The layer's copies are spectators, and whatever the equation names is added to them. Every structure has that same count, which stay whole on the slab but are arranged anew, and its energy is taken against the layer alone, as its own search arranged it, which needn't be the lowest way. What is added can squeeze the spectators into the rest of a small cell, which can cost more than on a wide face at this coverage. Only a metal atom that is added, bare or in a complex, may bond to spectators, and not if one of its ligands is their like. Any other bond to one counts as another species, and so as another step. Whether such a layer would form, or last at a process's temperature, isn't tested here.", "the_layer_alone_in_rev-vdW-DF2": {"copies_by_their_bonds": {"C to 3 Ru; H to 1 Ru": 2, "C to 1 Ru": 2, "C to 3 Ru; H to 1 Ru (×2)": 1, "C to 2 Ru; H to 1 Ru": 1}}, "known_errors": ["Against 9 binding energies of H, O and small molecules on Ru, Rh and Ir, derived from measurements, the mean absolute error was 0.33 eV (29% of the mean size) in rev-vdW-DF2, 0.49 (43%) in r²SCAN+rVV10, 0.33 (29%) in optB88-vdW and 0.29 (25%) in RPBE. In rev-vdW-DF2, all of them were too strong. RPBE's error is mostly that of NH₃ and two alkanes, which it binds too weakly or not at all. In rev-vdW-DF2, 7 differences between them of over 0.2 eV (0.61 on average) were 25% off, and 100% had the right sign. So rev-vdW-DF2 missed our pass mark (0.2 eV and 25%, with differences under 50% off and 85% right in sign). Trends between faces are barely tested. No measured case had a halogen, a precursor or a large ligand, or was on Mo or a compound.", "That check is of clean faces. Among spectators only two values were checked, water's binding among O on Ru and CO's barrier to burning among O on Rh (with 0.44 of a layer, against the measured 0.5), and the mean absolute error was 0.18 eV (20% of the mean size) in rev-vdW-DF2, 0.33 (37%) in r²SCAN+rVV10, 0.18 (21%) in optB88-vdW and 0.27 (30%) in RPBE. These are too few for a pass.", "A lower arrangement may exist. A fragment that is no step's reactant has seldom had such a start.", "Of 161 random states and tops on covered faces, a search twice as long from another seed found one lower by over 0.1 eV for 29 (18%), by 1.12 eV at most, and only a higher one for 25. It found one for 1 of the 2 that had none.", "In 14 random cases with no spin in the narrower cells, VASP's r²SCAN+rVV10 gave the saddles' heights over their two ends within 0.008 eV of this program's on average (1.0% of their mean size), and 0.04 eV at worst."], "search": "The learned potential PET-MAD relaxed 72 starts, and then 32 changes to the lowest. Another learned potential relaxed the lowest again. DFT relaxed 5 of the proposed structures.", "reaction": "H2O(g) → H2O*", "its_energy_eV": {"covered": {"rev-vdW-DF2": -0.2, "r²SCAN+rVV10": -0.24, "optB88-vdW": -0.24, "RPBE": 0.01, "range": "0.25 eV, 145% of their mean size (0.04 eV without RPBE)", "signs": "too near zero to tell"}, "clean": {"rev-vdW-DF2": -0.61, "r²SCAN+rVV10": -0.74, "optB88-vdW": -0.61, "RPBE": -0.17}}, "rise_from_the_clean_face_eV": {"rev-vdW-DF2": 0.41, "r²SCAN+rVV10": 0.5, "optB88-vdW": 0.37, "RPBE": 0.18, "range": "0.32 eV, 88% of their mean size (0.13 eV without RPBE)", "signs": "agree"}, "in_rev-vdW-DF2": {"bonded": "it lies clear of the slab", "bonded_on_the_clean_face": "O to 1 Ru", "bonds_to_the_slab_Å": "none, and the nearest contact is 4.37 Å", "own_bonds_Å": {"O1–H2": 0.98, "O1–H3": 0.97}, "bader_charge_e": -0.02, "bader_charges_e": {"O1": -1.11, "H2": 0.55, "H3": 0.54}, "work_function_eV": {"the_layer_alone": 3.65, "with_it": 3.71}, "wavenumbers_cm-1": "26 64 88 100 217 347 1584 3585 3747", "to_the_nearest_spectators_Å": ["H2–C(l) 2.33", "O1–H(l) 2.51", "O1–H(l) 3.04"], "structure_Å": "O1 0.00 0.00 5.07; H2 -0.24 0.47 4.24; H3 -0.38 0.54 5.78; C(l) -0.43 1.44 2.13; H(l) -0.48 -2.15 3.87; H(l) 2.00 -0.89 2.96"}, "notes": ["H2O* is bound differently on the clean face (O to 1 Ru), so the two faces' values are of unlike states."], "run_times": ["a search for a fragment's layers with the learned potential PET-MAD (141 atoms): 2,943 s on 16 vCPUs (AMD EPYC).", "anneals by molecular dynamics, and relaxations with a learned potential, and not DFT (106 atoms): 96 s on one shared H100.", "relaxations with a learned potential, and not DFT, 2 runs (106 to 109 atoms): 2 to 7 s each on one shared H100.", "rev-vdW-DF2 relaxation of a slab in our DFT code, 9 runs (106 to 109 atoms): 75 to 332 s each on 16 vCPUs (AMD EPYC, Intel Xeon).", "rev-vdW-DF2 single point on a slab in our DFT code, with a search for lower electronic states, 3 runs (106 to 109 atoms): 28 to 598 s each on 16 vCPUs (AMD EPYC, Intel Xeon).", "a search for a fragment's poses with the learned potential PET-MAD (67 atoms): 61 s on 16 vCPUs (AMD EPYC).", "a search for a fragment's poses among spectators with the learned potential PET-MAD (109 atoms): 426 s on 16 vCPUs (AMD EPYC).", "r²SCAN+rVV10 single point on a slab in our DFT code, with a search for lower electronic states, 2 runs (106 to 109 atoms): 183 to 461 s each on 16 vCPUs (AMD EPYC, Intel Xeon).", "optB88-vdW single point on a slab in our DFT code, with a search for lower electronic states, 2 runs (106 to 109 atoms): 52 to 61 s each on 16 vCPUs (AMD EPYC).", "RPBE single point on a slab in our DFT code, with a search for lower electronic states, 2 runs (106 to 109 atoms): 40 to 158 s each on 16 vCPUs (AMD EPYC, Intel Xeon).", "rev-vdW-DF2 force constants of an adsorbate by finite differences in our DFT code (109 atoms): 954 s on 16 vCPUs (Intel Xeon)."]}